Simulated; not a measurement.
{"formula": "CrVW2O8", "space_group": "Cmmm", "property": "relaxed structure and formation energy", "method": {"name": "r²SCAN+U (U = 1 eV on Cr, 1 eV on V and 3 eV on W)", "program": "dft", "known_error": "On oxides and halides with a U in our tests, it missed measured formation enthalpies by 0.03 eV per atom and volumes by 1% on average. Its competing phases and elements may have used any of our builds. Put on one zero, their energies agreed within 0.13 meV per atom in nine of ten, but about one magnetic run in fifty ended in another state."}, "notes": ["The values with spin–orbit coupling rest on a further run, with no atom moved and the spins started along c. All the others leave it out.", "The hull is built from a list of measured and predicted phases of these elements, in the same method. Most of those were relaxed by a learned potential and then loosely by DFT, which in a few left the potential's cell as it was.", "The energies of the metals with a U, and of O₂, F₂ and Cl₂, each have a shift that is fitted to measured formation enthalpies.", "A label such as O1 counts that element's sites, in the structure's order.", "The formation energy is relative to Cr's fitted energy, V's fitted energy, W's fitted energy and O₂'s fitted energy.", "Our list of phases has no other structure of this formula, so none was compared.", "The formation energy isn't corrected for spin–orbit coupling.", "The gap in r²SCAN+U may be too narrow, but a U on Mo or W can also open a gap in a crystal that is really a metal.", "The magnetic orders were compared without spin–orbit coupling, which is strong on W, and can change which is lowest.", "r²SCAN+U can choose the wrong magnetic order, or give one to a crystal that really has none."], "caution": "Some of these results are doubtful; see the notes after them.", "structure": {"cell": {"a": 6.386, "b": 6.486, "c": 6.259}, "sites": [["Cr", "2a", 0, 0, 0], ["V", "2d", 0, 0, 0.5], ["W", "4l", 0, 0.5, 0.2485], ["O", "4i", 0, 0.3052, 0], ["O", "4j", 0, 0.3051, 0.5], ["O", "8o", 0.2013, 0, 0.2466]], "relaxed_in": "r²SCAN+U (U = 1 eV on Cr, 1 eV on V and 3 eV on W)", "before_relaxation": {"source": "a calculated one, made by putting other elements into a structure from the Materials Project or the Crystallography Open Database and relaxing it with the learned potential PET-OMat", "space_group": "Cmmm", "cell": {"a": 6.502, "b": 6.624, "c": 6.338}, "sites": [["Cr", "2a", 0, 0, 0], ["V", "2d", 0, 0, 0.5], ["W", "4l", 0, 0.5, 0.2485], ["O", "4i", 0, 0.3043, 0], ["O", "4j", 0, 0.3048, 0.5], ["O", "8o", 0.2, 0, 0.2473]]}}, "values": {"formation_energy_eV_per_atom": -2.298, "energy_above_hull_meV_per_atom": 0, "band_gap_eV": 0.59, "gap_is_direct": false, "least_direct_gap_eV": 0.7, "density_g_per_cm3": 7.67, "volume_Å3_per_atom": 10.8, "magnetic_order": "ferromagnetic", "kind_of_order_is_decided_in_this_method": true, "net_moment_μB_per_formula_unit": 7.0, "band_gap_with_spin_orbit_eV": 0.6, "dimensions_of_bonding": 3, "is_polar": false, "nearest_neighbours_Å": {"W–O": 1.91, "Cr–O": 1.98, "V–O": 1.98}, "neighbours": {"Cr": "6 O (2 at 1.98 and 4 at 2.01 Å) [CrO₆ octahedron, angles 80 to 100°]", "V": "6 O (2 at 1.98 and 4 at 2.04 Å) [VO₆ octahedron, angles 78 to 102°]", "W": "6 O (2 at 1.91, 2 at 2.00 and 2 at 2.02 Å) [WO₆ octahedron, angles 78 to 102°]", "O1": "1 Cr at 1.98 Å and 2 W at 2.00 Å", "O2": "1 V at 1.98 Å and 2 W at 2.02 Å", "O3": "1 W at 1.91 Å, 1 Cr at 2.01 Å and 1 V at 2.04 Å"}, "shortest_distances_of_other_pairs_Å": {"W–W": 3.11, "Cr–V": 3.13, "Cr–W": 3.55, "V–W": 3.56}, "lowest_mixture_of_other_formulas": [{"formula": "CrWO4", "space_group": "Cmmm", "share_of_atoms": 0.5, "formation_energy_eV_per_atom": -2.262, "structure_is_from": "the Materials Project"}, {"formula": "VWO4", "space_group": "Cmmm", "share_of_atoms": 0.5, "formation_energy_eV_per_atom": -2.332, "structure_is_by_analogy": true}], "energy_above_that_mixture_meV_per_atom": -1}, "notes_on_the_results": {"notes": ["A learned potential took the relaxation's first steps, and DFT finished it. Its relaxation looked for no distortion of lower symmetry, except any that an order of spins or orbitals brings. A separate calculation of its harmonic phonons, in the same method, gave an imaginary mode. That may mean that the crystal would distort at 0 K, but in a metal or a magnet it can also be only an error of that calculation. These values are for the structure as given.", "Through its 6 O, Cr shares edges with 2 V, and corners with 8 W. Through its 6 O, V shares edges with 2 Cr, and corners with 8 W. Through its 6 O, W shares edges with 2 W, and corners with 4 Cr and 4 V.", "The gap depends on the magnetic order: on the k-points of the final runs in r²SCAN+U, an order with opposed spins at +6.0 meV per Cr or V or W atom has a gap about 0.4 eV wider than the given order's.", "Occupations of the d shells' natural orbitals, out of 1 for each spin, with U = 1 eV on Cr and 1 eV on V and 3 eV on W: Cr, majority 0.98, 0.97 × 2, 0.34, 0.29 and minority 0.22 × 2, 0.08 × 2, 0.07; V, majority 0.99, 0.96, 0.27, 0.22, 0.14 and minority 0.21, 0.20, 0.09, 0.07, 0.05; W, majority 0.97, 0.40, 0.36, 0.35, 0.28 and minority 0.36, 0.34, 0.25, 0.24, 0.14.", "The electrons with a U may settle in several states, and this is the lowest that a search found in this cell.", "The band gap is indirect, from Γ to a point near k = (0, 0.42, 0.5). Both edges of the gap belong to the majority spin. The least direct gap within one spin lies at Γ. Here k is in the reciprocal axes of the conventional cell.", "A U works against bonds between atoms of Mo or W, and favours moments in their place. In our tests the U stretched the Mo–Mo pairs of four halides 0.6 to 0.7 Å beyond their measured lengths, which r²SCAN alone missed by 0.2 to 0.3. It stretched two other crystals' by 0.2, and left several as they were. In this crystal, atoms of Mo or W have moments, and their polyhedra share edges or faces. Not all such neighbours really bond. But if these do, their moments, their couplings and the gap may be false, and a form with shorter bonds may be more stable. An oxide may also seem much more stable than it is: of 36 with such moments, the U lowered the energy above the hull in 28, and by over 100 meV per atom in 11."]}, "run_times": {"relaxation_and_ground_state": ["r²SCAN+U single point, 13 runs (12 atoms): from 8 s (36 k-points, spin-polarised, light settings) to 27 s (300 k-points, spin-polarised) on 4 vCPUs (AMD EPYC), summing to 3.1 min.", "r²SCAN+U single point, 12 runs (spin-polarised, light settings): from 8 s (24 atoms, 75 k-points) to 29 s (24 atoms, 128 k-points) on 16 vCPUs (AMD EPYC), summing to 3.1 min.", "r²SCAN+U search for the lowest filling of the orbitals, 2 runs (12 atoms, 32 k-points, spin-polarised, light settings): 10 to 50 s each on 4 vCPUs (AMD EPYC).", "r²SCAN+U relaxation, 3 runs (spin-polarised): from 11 s (12 atoms, 150 k-points, 6 steps) to 49 s (24 atoms, 100 k-points, 7 steps) on 16 vCPUs (AMD EPYC), summing to 88 s.", "r²SCAN+U single point, 2 runs (24 atoms, spin-polarised): 11 s (96 k-points, light settings) and 20 s (144 k-points) on 16 vCPUs (AMD EPYC).", "r²SCAN+U relaxation (24 atoms, 100 k-points, spin-polarised, 7 steps): 27 s on 16 vCPUs (AMD EPYC).", "r²SCAN+U single point with band energies, 2 runs (12 atoms, 288 k-points, spin-polarised): 9 s (bands at 11 k-points) and 14 s (bands at 155 k-points) on 16 vCPUs (AMD EPYC).", "r²SCAN+U single point with band energies, 2 runs (12 atoms, spin-polarised): 14 s (96 k-points, bands at 15 k-points) and 19 s (288 k-points, bands at 10 k-points) on 4 vCPUs (AMD EPYC).", "r²SCAN+U+SOC single point with band energies (12 atoms, 96 k-points, bands at 15 k-points): 35 s on 16 vCPUs (AMD EPYC).", "Together these used 2.0 vCPU-hours."]}}